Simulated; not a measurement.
{"formula": "Ca2GeP2", "space_group": "Cmc2_1", "property": "large polarons", "method": {"name": "r²SCAN, by Fröhlich's model and Feynman's solution of it, from the band masses, the Born charges and the vibrations at Γ", "program": "dft", "known_error": "In our tests on six simple semiconductors and halides, the electrons' coupling lay within 20% of the value that follows from measurements in five (listed by Devreese, arXiv:cond-mat/0004497) and was half of it in CuCl (whose measured phonon we took from memory), and holes, edges of d or f bands and compounds of Pb, Bi or Po weren't tested."}, "notes": ["Masses are in electron masses, at the polar phonons' energy from each band edge, and α is the Fröhlich coupling. The model leaves out short-range forces, which can trap a carrier whatever its α.", "Here k is in the reciprocal vectors of the cell that is given."], "caution": "Some of these results are doubtful; see the notes after them.", "structure": {"cell": {"a": 3.809, "b": 19.024, "c": 6.204}, "sites": [["Ca", "4a", 0, 0.0357, 0], ["Ca", "4a", 0, 0.1952, 0.2978], ["Ge", "4a", 0, 0.3883, 0.1929], ["P", "4a", 0, 0.1872, 0.7817], ["P", "4a", 0, 0.4192, 0.8246]], "relaxed_in": "r²SCAN", "starting_structure": "a calculated one from the Alexandria database"}, "values": {"electron_frohlich_coupling": 0.53, "electron_polaron_binding_meV": 17, "electron_polaron_mass_m_e": 0.35, "hole_frohlich_coupling": 0.45, "hole_polaron_binding_meV": 15, "hole_polaron_mass_m_e": 0.3, "mean_longitudinal_polar_phonon_meV": 33}, "ground_state": {"method": "r²SCAN", "program": "dft", "energy_above_hull_meV_per_atom": 89, "magnetic_order": "none"}, "notes_on_the_results": {"notes": ["ε∞ is 11.14 and ε₀ is 20.0, and 1/ε∞ − 1/ε₀, as a mean over directions, is 0.0397. The longitudinal polar modes that screen most lie between 22 and 44 meV.", "Electrons, at a point near k = (0, 0, 0.39): the conductivity mass is 0.31, and α uses ⟨√m⟩² = 0.40. Summed over the polar modes, α is 0.53, and with a mean phonon of 33 meV the length √(ħ/2mω) is 17.1 Å. The polaron is bound by 17.4 meV, and its mass is 0.35. With the band's anisotropy, the coupling is taken to add to the polaron's mass as α = 0.68 would in a round band. By direction and band, the masses run from about 0.14 to 1.2 or more, so one mass stands for them only roughly.", "Holes, at a point near k = (0.08, 1, 0): the conductivity mass is 0.28, and α uses ⟨√m⟩² = 0.30. Summed over the polar modes, α is 0.45, and with a mean phonon of 33 meV the length √(ħ/2mω) is 19.8 Å. The polaron is bound by 14.8 meV, and its mass is 0.30. By direction and band, the masses run from about 0.20 to 0.70 or more, so one mass stands for them only roughly.", "In this method a strain lowers the structure's energy, so it is mechanically unstable, and these values are for it undistorted.", "With so narrow a calculated gap, ε∞ and a light band's mass can be far off, and the polarons' values with them.", "The remaining notes are on the crystal's structure and ground state.", "Another structure of this formula, one built by analogy with a form of Ba₂GeP₂, in space group P2_1/c, lies 30 meV per atom below the crystal.", "In r²SCAN, a gap as narrow as this crystal's is often half the real one, or less."]}, "run_times": {"this_property": ["r²SCAN DFPT Γ-point phonons, permittivity and Born charges with their ground state (10 atoms, 135 k-points, 336-point k-mesh for the density and further k-points of its own for the field's response): 2.8 min on 16 vCPUs (Intel Xeon).", "r²SCAN single point with band energies, 2 runs (10 atoms, 135 k-points): 9 s (bands at 106 k-points) and 14 s (bands at 98 k-points) on 16 vCPUs (Intel Xeon).", "r²SCAN single point with band energies (10 atoms, 135 k-points, bands at 1 k-point): 13 s on 4 vCPUs (Intel Xeon).", "Together these used 52 vCPU-minutes."]}}